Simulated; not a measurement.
{"formula": "HfO2", "space_group": "P2_1/c", "property": "point defect", "of": {"defect": "Si on O's site", "site": ["O", "4e", 0.4302, 0.1667, 0.6556]}, "method": {"name": "DD-RSH-CAM supercell at one k-point, with the atoms relaxed from where r²SCAN left them after a search in PBEsol, and corrected for its size", "program": "VASP 6.6.1, with our DFT code for the band gap and the permittivities, and pydefect 0.10.1 for the correction", "known_error": "This sort of defect wasn't checked systematically, but donors' levels deeper than 0.1 eV were 0.4 eV from measured ones on average, and anion vacancies' 0.2 eV; those tests had no relaxation in the hybrid. This method failed a later check on impurities of many sorts, though it would have passed without the cases in Ge. It missed 6 of 24 measured levels, and we allowed at most a fifth. With each missed one put at a band edge, it was off by 19% of the gap on average, and a guess of mid-gap by 28%. That leaves out 82 more, which it hadn't settled or hadn't been run for. Of the 17 in hosts other than Ge it missed 3, and was off by 14%, against that guess's 25%."}, "notes": ["The remaining notes are on the crystal's structure and ground state.", "The gap in r²SCAN is typically 20 to 30% too narrow, by our tests."], "caution": "Some of these results are doubtful; see the notes after them.", "values": {"stable_charges": null, "transition_levels": null}, "structure": {"cell": {"a": 5.115, "b": 5.181, "c": 5.296, "beta": 99.48}, "sites": [["Hf", "4e", 0.2238, 0.0419, 0.2918], ["O", "4e", 0.0519, 0.7424, 0.5216], ["O", "4e", 0.4302, 0.1667, 0.6556]], "relaxed_in": "r²SCAN", "starting_structure": "a measured one from the Crystallography Open Database"}, "ground_state": {"method": "r²SCAN", "program": "our DFT code", "energy_above_hull_meV_per_atom": 0, "magnetic_order": "none"}, "notes_on_the_results": {"notes": ["Charges from +4 to −2 were calculated, in a supercell of 72 atoms whose images lie 9.5 Å apart. There, at one mean-value k-point, away from Γ, VASP relaxed 105 defect structures with PBEsol, and then, with r²SCAN, the best at each charge that the defect held. A relaxation stops, often at its first step in the second functional, once it is predicted to gain under 4 meV more in the first or 8 meV in the second, and that gain is counted. One that runs out of steps may have up to 50 meV left. The size correction (after Kumagai and Oba) uses a static permittivity of 15 to 20 by axis. Each of two sites of O had its own search through the charges. The numbers here are for the site O2, on which the defect costs least in PBEsol at a charge of −2.", "The defect's levels aren't settled, since at a charge of +4 a run didn't finish or didn't settle. The study goes on without counting those runs of the defect, so none of the numbers below is settled.", "VASP then relaxed the perfect cell and seven of the defect's structures in DD-RSH-CAM, on the same lattice. The perfect cell's atoms moved by up to 0.05 Å, which gained 0.12 eV, and the defect's structures were given the same moves beforehand. The valence-band top is the perfect cell's highest level, moved by r²SCAN's step from its k-point to the true top. The gap of 6.87 eV is DD-RSH-CAM's by our DFT code on r²SCAN's structure, plus the 0.10 eV by which relaxing widened it at the cell's k-point. These values leave out spin–orbit coupling, which hardly changes the ground state's gap. DD-RSH-CAM's share of exact exchange falls from 100% at short range to 22% at long range, which is the inverse of the crystal's electronic permittivity, and is half way between at 0.3 Å. Where a band edge is made of d levels whose shell isn't full, DD-RSH-CAM's gap can be far too wide: by 1 to 3 eV in the monoxides from MnO to NiO (Liu et al., 2020, J. Phys.: Condens. Matter 32, 015502). In our tests it is 0.7 eV too wide in TiO₂, whose shell is empty, and in LiCoO₂, whose cobalt has no moment, it is 6.5 eV where HSE06 gives 4.2.", "As the Fermi level rises through the gap, the defect's charge goes from +4 to +2, then 0, then −2. (+4/+2) lies 4.05 eV above the valence-band top and 2.82 eV below the conduction-band bottom. It takes more than one electron at once (negative U), and there the charge +3 lies 0.45 eV higher. (+2/0) lies 5.08 eV above the valence-band top and 1.79 eV below the conduction-band bottom. It takes more than one electron at once (negative U), and there the charge +1 lies 0.25 eV higher. (0/−2) lies 5.22 eV above the valence-band top and 1.65 eV below the conduction-band bottom. It takes more than one electron at once (negative U), and there the charge −1 lies 0.34 eV higher.", "Counting from the valence-band top, the study from r²SCAN's energies, in HSE06's gap of 5.7 eV, has (+4/+2) at 3.24 eV; (+2/0) at 4.16 eV; (0/−2) at 4.47 eV. That puts (+4/+2) 2.45 eV, (+2/0) 1.53 eV and (0/−2) 1.22 eV below HSE06's conduction-band bottom.", "At a charge of −2, it has 5 Hf at 2.44 to 2.86 Å and 5 O at 2.72 to 2.93 Å, where O had 3 Hf at 2.04 to 2.12 Å and 2 O at 2.77 to 2.84 Å, and lies 1.2 Å off the site, and one O atom has moved 0.9 Å away from the defect's site. At a charge of 0, it has 1 O at 1.76 Å, where O had 3 Hf at 2.04 to 2.12 Å (of which 3 Hf are now 2.46 to 2.78 Å away), and lies 1.3 Å off the site. At a charge of +2, it has 2 O at 1.70 to 1.75 Å, where O had 3 Hf at 2.04 to 2.12 Å (of which 3 Hf are now 2.61 to 2.75 Å away), and lies 1.4 Å off the site. At a charge of +4, it has 3 O at 1.66 to 1.70 Å, where O had 3 Hf at 2.04 to 2.12 Å (of which 3 Hf are now 2.61 to 2.81 Å away), and lies 1.3 Å off the site.", "The defect's own relaxation in DD-RSH-CAM gained 0.15 eV at +4, 0.08 eV at +3, 0.09 eV at +2, 0.08 eV at +1, 0.08 eV at 0, 0.08 eV at −1 and 0.09 eV at −2.", "At a charge of +2 the defect can capture a hole from the valence-band top, which frees 3.60 eV. Its luminescence isn't settled, since its levels aren't, so these numbers are only for information. The atoms then move, by 3.0 amu^½ Å in mass-weighted distance, and give 0.96 eV to phonons, so the emission peaks at 2.64 eV. Of that relaxation, 0.39 eV is the correction for the cell's size, mostly for the ions' polarisation beyond it. The motion and its forces are only those within the cell. By the forces that set off that motion, the phonons' mean energy is 68 meV, and so the Huang–Rhys factor is 14. That makes the band 0.60 eV wide at half its height in the cold, and 0.64 eV at 300 K. The two states' parabolas cross 1.8 eV up, which is the classical barrier to capture without light. Any error in DD-RSH-CAM's gap passes into these energies. This capture is at the level (+3/+2), 3.60 eV above the valence-band top and 3.27 eV below the conduction-band bottom. That isn't among the levels above, since the state at a charge of +3 misses being stable by 0.45 eV where it comes nearest. In that state, with one unpaired electron and 62% of the atoms' spin on one Si, two Hf and one O, it has 2 O at 1.67 to 1.71 Å, where O had 3 Hf at 2.04 to 2.12 Å (of which 3 Hf are now 2.73 to 2.87 Å away), and lies 1.6 Å off the site.", "At a charge of +4 at least one starting structure didn't settle, or rearranged the whole cell, and is left out.", "The levels on the other site are only for information, and are from r²SCAN's energies, counted from HSE06's valence-band top. On O1 it costs 0.32 eV more in mid-gap, and has (+4/+3) at 3.23 eV; (+3/+2) at 3.36 eV; (+2/−2) at 4.50 eV.", "No charge more positive than +4 was calculated, though it may reach one, so a level may be missing. Only the nearest neighbours are listed, so longer bonds may be left out. An element's sites are numbered in the order in which the structure lists them.", "No functional gave this defect settled charges or levels, so there are none to compare."]}, "run_times": {"this_property": ["Our DFT code, r²SCAN DFPT permittivity and Born charges with their ground state (12 atoms, 72 k-points, further k-points of its own for the field's response): 16 s on 4 vCPUs (AMD EPYC 9R45).", "Our DFT code, RPA@r²SCAN dielectric matrix at one q-point with its ground state (12 atoms, 4 k-points, 1,243 empty bands, 150 eV screening cutoff): 13 s on 16 vCPUs (AMD EPYC).", "Our DFT code, DD-RSH-CAM single point (12 atoms, 40 k-points): 39 s on 16 vCPUs (AMD EPYC).", "Our DFT code, DD-RSH-CAM's screened stand-in single point with band energies (12 atoms, 40 k-points, bands at 5 k-points): 72 s on 16 vCPUs (AMD EPYC).", "Our DFT code, r²SCAN single point (12 atoms, 72 k-points): 15 s on 4 vCPUs (Intel Xeon).", "Our DFT code, HSE06 single point with band energies (12 atoms, 40 k-points, bands at 5 k-points): 63 s on 16 vCPUs (Intel Xeon).", "Our DFT code, r²SCAN single point with band energies (12 atoms, 126 k-points, bands at 4 k-points): 15 s on 4 vCPUs (Intel Xeon).", "Our DFT code, r²SCAN DFPT Γ-point phonons, permittivity and Born charges with their ground state (12 atoms, 72 k-points, further k-points of its own for the field's response): 29 s on 16 vCPUs (Intel Xeon).", "pydefect, finite-size charge corrections, 99 runs: 1 to 3 s each on 4 vCPUs (AMD EPYC), summing to 3.5 min.", "Its runs, timed or not, include those on the perfect crystal, and the semilocal search for the defect's structures."]}}